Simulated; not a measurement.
{"formula": "Ti4Ir7Sn6", "space_group": "Im-3m", "property": "electric field gradients and quadrupole couplings", "method": {"name": "r²SCAN", "program": "dft", "known_error": "These runs use the DFT code's usual PAW data, as the ground state did."}, "notes": ["The gradients are for atoms at rest. Vzz is the tensor's principal value of largest size. A coupling is the size of eQVzz/h, for the isotope's tabulated quadrupole moment Q (Stone, IAEA, INDC(NDS)-0833, 2021). A site's number counts its element's sites in the structure's order.", "Spin–orbit coupling is left out, which can move the gradients at and beside Ir and Sn. In our tests it moved some heavy elements' by next to nothing, and Bi's in Bi₂Se₃ by over half."], "caution": "Some of these results are doubtful; see the notes after them.", "values": {"sites": {"Ti": {"Vzz_1e21_V_per_m2": 9.86, "asymmetry": 0.0, "isotope": "49Ti", "quadrupole_coupling_size_MHz": 58.9, "highest_NQR_line_MHz": 12.6}, "Ir1": {"Vzz_1e21_V_per_m2": 0.97, "asymmetry": 0.0, "Vzz_axis": "along ⟨111⟩", "isotope": "191Ir", "quadrupole_coupling_size_MHz": 19.1, "highest_NQR_line_MHz": 9.57}, "Ir2": {"Vzz_1e21_V_per_m2": 0.58, "asymmetry": 0.33, "Vzz_axis": "along ⟨100⟩", "isotope": "191Ir", "quadrupole_coupling_size_MHz": 11.5, "highest_NQR_line_MHz": 5.85}, "Sn": {"Vzz_1e21_V_per_m2": -2.53, "asymmetry": 0.31}}}, "structure": {"cell": {"a": 8.426}, "sites": [["Ti", "8c", 0.25, 0.25, 0.25], ["Ir", "2a", 0, 0, 0], ["Ir", "12d", 0.25, 0, 0.5], ["Sn", "12e", 0.3082, 0, 0]], "relaxed_in": "r²SCAN", "starting_structure": "a guess, made by putting other elements into a known structure and scaling its cell"}, "ground_state": {"method": "r²SCAN", "program": "dft", "energy_above_hull_meV_per_atom": 288, "magnetic_order": "ferromagnetic"}, "notes_on_the_results": {"notes": ["By Löwdin's projections in the DFT code, Ir1's d orbitals hold 8.29 electrons, and dxy + dx²−y² − (dxz + dyz)/2 − dz² is +0.02, with z along the axis of Vzz; Ir2's d orbitals hold 8.15 electrons, and dxy + dx²−y² − (dxz + dyz)/2 − dz² is −0.01, with z along the axis of Vzz. These counts move charge from anions to cations, so they compare only between sites with like neighbours, and to about 0.03 electron. A positive imbalance makes Vzz more positive, but uneven p orbitals, which aren't counted, often outweigh it.", "The structure's symmetry would allow no gradient at Ir1, but the calculated crystal lies slightly off that symmetry, by too little to be shown.", "The gradient at Ir1 and Ir2 is less sure than the known error says.", "At Ti and Sn, a coarser mesh of k-points may change the gradient by up to a quarter, or by 0.04 × 10²¹ V/m² where it is small.", "The gradients are those of the magnetic state, whose order, uneven filling of the orbitals or slight distortion can give a site a gradient or an asymmetry that the structure's symmetry forbids. Where it makes a site's atoms differ, the largest is given. Vzz runs from +8.23 to +9.86 at Ti. An NQR line leaves out the hyperfine field of that order, which would split it.", "The remaining notes are on the crystal's structure and ground state.", "DFT often gives a metal weak moments that the real one lacks, so this one's may not be real.", "In its magnetic order, a distortion strains the crystal by up to 0.7% and shifts atoms by up to 0.02 Å, which is averaged out in the structure that is given."]}, "run_times": {"this_property": ["r²SCAN single point with electric field gradients (17 atoms, 9×9×9 k-mesh, spin-polarised): 2.1 min on 16 vCPUs (Intel Xeon).", "r²SCAN single point with electric field gradients on a coarser k-mesh as a check (17 atoms, 7×7×7 k-mesh, spin-polarised): 88 s on 16 vCPUs (Intel Xeon).", "r²SCAN single point (17 atoms, 8×8×8 k-mesh, spin-polarised): 45 s on 16 vCPUs (AMD EPYC).", "Together these used 69 vCPU-minutes."]}}